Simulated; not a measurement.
{"formula": "MgSc2S4", "space_group": "Fd-3m", "property": "point defect", "of": {"defect": "F on S's site"}, "method": {"name": "HSE06 supercell at one k-point, with the atoms held where r²SCAN left them after a search in PBEsol, and corrected for its size", "program": "VASP 6.6.1, with our DFT code for the band gap and the permittivities, and pydefect 0.10.1 for the correction", "known_error": "Twenty donors' levels were 0.13 eV from measured ones on average, but the eight deeper than 0.1 eV were 0.3 off and the worst 1.2."}, "notes": ["Charges from +1 to −1 were calculated, in a supercell of 56 atoms whose images lie 10.7 Å apart. There, at one mean-value k-point, away from Γ, VASP relaxed eight defect structures with PBEsol, and then, with r²SCAN, the best at each charge that the defect held. A relaxation stops, often at its first step in the second functional, once it is predicted to gain under 4 meV more in the first or 8 meV in the second, and that gain is counted. One that runs out of steps may have up to 50 meV left. The size correction (after Kumagai and Oba) uses a static permittivity of 13.9.", "Only the nearest neighbours are listed, so longer bonds may be left out.", "The remaining notes are on the crystal's structure and ground state.", "The gap in r²SCAN is typically 20 to 30% too narrow, by our tests."], "caution": "Some of these results are doubtful; see the notes after them.", "structure": {"origin_choice": 2, "cell": {"a": 10.663}, "sites": [["Mg", "8a", 0.125, 0.125, 0.125], ["Sc", "16d", 0.5, 0.5, 0.5], ["S", "32e", 0.2577, 0.2577, 0.2577]], "relaxed_in": "r²SCAN", "starting_structure": "a measured one from the Crystallography Open Database"}, "values": {"host_band_gap_eV": 2.63, "stable_charges": [1, 0], "transition_levels": [{"charges": "+1/0", "above_valence_band_eV": 2.59, "below_conduction_band_eV": 0.04, "kind": "shallow donor"}]}, "ground_state": {"method": "r²SCAN", "program": "our DFT code", "energy_above_hull_meV_per_atom": 0, "magnetic_order": "none"}, "notes_on_the_results": {"notes": ["VASP then ran HSE06 on two of the defect's structures and on the perfect cell, with the atoms held. Those are the states that were stable in r²SCAN or might become so, and the hybrid hasn't tested any other charge. The valence-band top is the perfect cell's highest level, moved by r²SCAN's step from its k-point to the true top, and the gap of 2.6 eV is HSE06's by our DFT code.", "As the Fermi level rises through the gap, the defect's charge goes from +1 to 0. (+1/0) is shallow: no deeper state of its electron was found, and a hydrogen-like model with a calculated band mass of 0.6 free-electron masses binds it by roughly 0.042 eV. No negative state was found to be stable in the gap.", "Counting from the valence-band top, the study from r²SCAN's energies, in the same gap, has (+1/0) shallow, about 0.042 eV from the conduction-band bottom by a hydrogen-like model.", "At a charge of +1, it has 1 Mg at 2.01 Å and 3 Sc at 2.63 to 2.77 Å, where S had 1 Mg at 2.45 Å and 3 Sc at 2.59 Å.", "In HSE06 some of the charge is in a band at a charge of 0, so that state is left out.", "At a charge of −1 the extra electrons spread widely from each of the search's usual starting structures that settled in PBEsol, whose conduction band lies too low. So four distorted starting structures were relaxed again at a k-point where that band lies 0.46 eV higher. None gave a settled structure with those electrons localised in the gap. A DX centre isn't ruled out.", "These further numbers aren't settled. A state at a charge of 0 isn't counted, since some of the charge is in a band. If it is counted, then by HSE06's own states, at +1 and 0, (+1/0) lies 0.11 eV inside the conduction band. The energy of so spread an electron depends on the cell. At its one k-point, the perfect crystal's lowest empty level lies 0.36 eV above the conduction-band bottom, and the electron gains up to 0.11 eV by exchange with itself.", "A shallow level's depth isn't the hybrid's own, since the model takes its mass and permittivity from the study in r²SCAN. HSE06 often makes so wide a gap too narrow, by a few tenths of an eV or, in the widest, by over 2 eV, so levels may lie further from one edge or both than is given, and one just inside the true gap may be missed."]}, "run_times": {"this_property": ["Our DFT code, r²SCAN single point (14 atoms, 3×3×3 k-mesh): 5 s on 4 vCPUs (AMD EPYC).", "Our DFT code, HSE06 single point (14 atoms, 3×3×3 k-mesh): 14 s on 16 vCPUs (AMD EPYC).", "Our DFT code, r²SCAN single point with band energies (14 atoms, 4×4×4 k-mesh, bands at 4 k-points): 10 s on 4 vCPUs (AMD EPYC).", "Our DFT code, r²SCAN DFPT Γ-point phonons, permittivity and Born charges with their ground state (14 atoms, 4×4×4 k-mesh, further k-points of its own for the field's response): 40 s on 16 vCPUs (AMD EPYC).", "pydefect, finite-size charge corrections, 8 runs: 2 to 3 s each on 4 vCPUs (AMD EPYC), summing to 19 s.", "Its runs, timed or not, include those on the perfect crystal, and the semilocal search for the defect's structures."]}}